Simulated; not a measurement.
{"formula": "Zr6CI14", "space_group": "Cmce", "property": "spin–orbit splittings at the band edges", "method": {"name": "r²SCAN with spin–orbit coupling", "program": "dft", "known_error": "In our tests on 11 semiconductors with no atom heavier than tellurium, r²SCAN's split-off energies were typically 5% under the measured ones (in Carrier and Wei, arXiv:cond-mat/0403409), while its gaps are usually too narrow, and its spin splittings have had only one test against measurement (Sakano et al., arXiv:1205.3005)."}, "notes": ["The bands, and so the gap, were made self-consistent with spin–orbit coupling, with no atom moved.", "The crystal has an inversion, which with time reversal keeps every level twofold, so no band's spins are split.", "Coordinates of k are in the reciprocal axes of the conventional cell."], "caution": "The crystal's structure or ground state is in some doubt; see the notes after the results.", "values": {"r²SCAN_gap_without_the_coupling_eV": 0.93, "r²SCAN_gap_with_the_coupling_eV": 0.9, "valence_top_at": "Γ", "conduction_bottom_at": "zone-boundary point k = (1, 0, 0)", "valence_spin_splitting_meV": 0, "valence_spin_splitting_coefficient_α_eV_Å": 0, "conduction_spin_splitting_meV": 0, "conduction_spin_splitting_coefficient_α_eV_Å": 0}, "structure": {"cell": {"a": 15.774, "b": 14.315, "c": 12.886}, "sites": [["Zr", "8f", 0, 0.1336, 0.0966], ["Zr", "16g", 0.1067, 0.0636, 0.8909], ["C", "4a", 0, 0, 0], ["I", "8d", 0.2536, 0, 0], ["I", "8e", 0.25, 0.3475, 0.25], ["I", "8f", 0, 0.1522, 0.7338], ["I", "16g", 0.1248, 0.0909, 0.2498], ["I", "16g", 0.1252, 0.2425, 0.991]], "relaxed_in": "r²SCAN+rVV10", "starting_structure": "a calculated one from the Materials Project"}, "ground_state": {"method": "r²SCAN+rVV10", "program": "dft", "energy_above_hull_meV_per_atom": 0, "magnetic_order": "none"}, "notes_on_the_results": {"notes": ["Without the coupling, neither edge is a threefold level that lies clear of the other bands, so no split-off energy is given.", "The remaining notes are on the crystal's structure and ground state.", "At its size, the gap in r²SCAN+rVV10 is typically 20 to 40% too narrow, by our tests, and can be under half the real one."]}, "run_times": {"this_property": ["r²SCAN single point (42 atoms, 8 k-points): 57 s on 4 vCPUs (Intel Xeon).", "r²SCAN single point (42 atoms, 32 k-points): 33 s on 16 vCPUs (Intel Xeon).", "r²SCAN single point with band energies, 2 runs (42 atoms, 16 k-points): 41 s (bands at 8 k-points) and 56 s (bands at 34 k-points) on 16 vCPUs (Intel Xeon).", "r²SCAN+SOC single point with band energies (42 atoms, 16 k-points, with a search for the band edges over many further k-points): 2.1 min on 16 vCPUs (Intel Xeon).", "Together these used 72 vCPU-minutes."]}}